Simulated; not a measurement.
{"formula": "MgCdSn2P4", "space_group": "I-4", "property": "lattice thermal conductivity", "of": {"temperature_K": 300}, "method": {"name": "the phonons' Boltzmann equation with three-phonon, four-phonon and isotope scattering, and wave-like tunnelling between branches, on forces from r²SCAN+rVV10", "program": "The DFT code, phono3py 4.13 and FourPhonon 1.3, with our own scripts for the force constants", "known_error": "In our test of r²SCAN near 300 K on 44 crystals that are bonded in three dimensions, it lay typically 13% above single crystals' measured values and 50% above polycrystals', and one in ten was off by a factor of 2."}, "notes": ["Mg and Cd are ordered here on sites with like surroundings, over which a real sample may mix them at random. The conductivity is the ordered model's. Scattering by disorder is left out, so the disordered alloy's may be several times lower, above all where it mixes unlike masses.", "The conductivity is a mean over directions, for the perfect lattice as it is at 0 K, whether or not that survives to this temperature.", "The force constants were fitted to the forces in 178 randomly displaced supercells, with Born charges found by perturbation theory with r²SCAN.", "The strongest bonds set the cubic forces' share, which says little of a loosely held atom.", "The carriers' medians are weighted by the heat that each mode carries, and that of the free path needn't be the product of the other two. These medians follow whichever modes still carry the heat, so more scattering can raise them.", "Branches are counted from the lowest at each wavevector.", "The phonons' mesh has 1,210 wavevectors, and a listed mode's share of the heat is that of all its equivalent wavevectors together. The modes nearest Γ also stand for the longer waves that the mesh misses, so their shares, and those of the lowest frequencies, depend on the mesh.", "The grains' walls are taken to scatter every phonon.", "Wavevectors q are in the reciprocal axes of the conventional cell.", "The values leave out spin–orbit coupling.", "The remaining notes are on the crystal's structure and ground state.", "The gap in r²SCAN+rVV10 is typically 20 to 30% too narrow, by our tests."], "structure": {"cell": {"a": 5.898, "c": 11.496}, "sites": [["Mg", "2a", 0, 0, 0], ["Cd", "2c", 0, 0.5, 0.25], ["Sn", "2b", 0, 0, 0.5], ["Sn", "2d", 0, 0.5, 0.75], ["P", "8g", 0.2447, 0.2529, 0.6236]], "relaxed_in": "r²SCAN+rVV10", "starting_structure": "a calculated one from the Open Quantum Materials Database"}, "values": {"conductivity_W_per_m_K": 15, "conductivity_by_axis_W_per_m_K": {"a": 14, "b": 14, "c": 14}, "isotopically_pure_conductivity_W_per_m_K": 15, "conductivity_in_100_nm_grains_W_per_m_K": 4.8, "lattice_thermal_diffusivity_mm2_per_s": 9.8, "isochoric_heat_capacity_MJ_per_m3_K": 1.48, "heat_carriers": {"median_free_path_nm": 310, "median_speed_km_per_s": 2.3, "median_lifetime_ps": 120, "percent_of_heat_capacity_that_carries_half_the_heat": 0.65}, "frequency_below_which_heat_is_carried_cm-1": {"50%": 39, "90%": 77}, "percent_of_heat_by_frequency_cm-1": {"0 to 20": 14, "20 to 40": 41, "40 to 60": 29, "60 to 80": 7, "80 to 100": 3, "100 to 120": 3, "over 120": 3}, "percent_of_heat_by_branch": {"1": 30, "2": 37, "3": 20, "4": 1, "5": 3, "6": 1, "7 to 24": 8}, "modes_that_carry_the_most_heat": [{"branch": 3, "at": "q = (1/11, 0, 1/5)", "equivalent_wavevectors": 8, "frequency_cm-1": 39, "speed_km_per_s": 4.7, "lifetime_ps": 120, "percent_of_heat": 4.3}, {"branch": 2, "at": "q = (1/11, 0, 0)", "equivalent_wavevectors": 4, "frequency_cm-1": 16, "speed_km_per_s": 3.0, "lifetime_ps": 550, "percent_of_heat": 4.0}, {"branch": 1, "at": "q = (1/11, 0, 0)", "equivalent_wavevectors": 4, "frequency_cm-1": 15, "speed_km_per_s": 2.8, "lifetime_ps": 600, "percent_of_heat": 3.8}, {"branch": 2, "at": "q = (1/11, 0, 1/5)", "equivalent_wavevectors": 8, "frequency_cm-1": 24, "speed_km_per_s": 3.0, "lifetime_ps": 270, "percent_of_heat": 3.6}, {"branch": 3, "at": "q = (1/11, 0, 0)", "equivalent_wavevectors": 4, "frequency_cm-1": 24, "speed_km_per_s": 4.6, "lifetime_ps": 190, "percent_of_heat": 3.2}, {"branch": 3, "at": "q = (1/11, 1/11, 1/5)", "equivalent_wavevectors": 8, "frequency_cm-1": 49, "speed_km_per_s": 4.7, "lifetime_ps": 81, "percent_of_heat": 2.4}, {"branch": 3, "at": "q = (1/11, 1/11, 0)", "equivalent_wavevectors": 4, "frequency_cm-1": 36, "speed_km_per_s": 4.7, "lifetime_ps": 140, "percent_of_heat": 2.2}, {"branch": 2, "at": "q = (1/11, 1/11, 0)", "equivalent_wavevectors": 4, "frequency_cm-1": 24, "speed_km_per_s": 3.0, "lifetime_ps": 310, "percent_of_heat": 2.1}], "heat_capacity_weighted_anharmonic_linewidth_percent_of_frequency": 0.59, "cubic_forces_at_classical_thermal_displacements_percent_of_harmonic": 17, "four_phonon_percent_of_heat_carrying_phonons_scattering": 15, "tunnelling_percent_of_conductivity": 0}, "ground_state": {"method": "r²SCAN+rVV10", "program": "dft", "energy_above_hull_meV_per_atom": 0, "magnetic_order": "none"}, "notes_on_the_results": {"notes": ["The conductivity would be 19% higher without four-phonon scattering, and 1% lower in the relaxation-time approximation.", "Our own correction for the longest sound waves, which phono3py's mesh samples poorly, gives 14% of the conductivity.", "A separate calculation of its harmonic spectrum, by frozen waves, found no imaginary mode at its own wavevectors."]}, "run_times": {"this_property": ["Drawing of randomly displaced supercells: 2 s on 4 vCPUs (AMD EPYC).", "r²SCAN+rVV10 single point, 144 runs: from 5 s (32 atoms, 2×2×2 k-mesh) to 17 s (32 atoms, 12 k-points) on 16 vCPUs, summing to 24 min.", "r²SCAN+rVV10 single point, 38 runs (24 atoms): from 14 s to 20 s (both of those: 12 k-points) on 4 vCPUs (AMD EPYC), summing to 11 min.", "r²SCAN DFPT permittivity and Born charges with their ground state (8 atoms, 128 k-points, 128-point k-mesh for the density and further k-points of its own for the field's response): 30 s on 16 vCPUs (AMD EPYC).", "phono3py and FourPhonon, phonon Boltzmann transport with three-phonon scattering and randomly sampled four-phonon processes, after a fit of force constants to given forces (8 atoms, 1,210 three-phonon q-points): 3.1 min on 16 vCPUs (AMD EPYC).", "Together these used 8.0 vCPU-hours."]}}